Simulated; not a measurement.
{"formula": "Na2Ni2TiS4", "space_group": "C2/m", "property": "band gap", "method": {"name": "HSE06, without phonons or spin–orbit coupling", "program": "dft", "known_error": "In our tests on 44 magnetic insulators of 3d metals, HSE06 missed the measured gap, mostly an edge of absorption, by 0.7 eV on average, and was usually too wide."}, "notes": ["The least direct gap is taken within one spin.", "HSE06's band edges were sought on its k-mesh, at points where the ground state's bands lie at or near their edges, and where its own levels pointed to a narrower gap. So a place that symmetry doesn't fix is usually taken from those bands, and is only rough.", "HSE06 can open a false gap in a magnetic chalcogenide, pnictide or intermetallic compound of V, Cr, Fe, Co or Ni that is really a metal, or make a real gap far too wide: in one of our tests three times the measured one.", "Coordinates of k are in the reciprocal axes of the conventional cell.", "The remaining notes are on the crystal's structure and ground state.", "r²SCAN can give a metal moments that are too large, or that the real one lacks, and can choose the wrong order."], "caution": "Some of these results are doubtful; see the notes after them.", "values": {"band_gap_eV": 0.92, "gap_type": "between opposite spins", "valence_top_at": "Γ", "conduction_bottom_at": "near k = (0.67, 0.44, 0)", "least_direct_gap_eV": 1.23, "least_direct_gap_at": "Γ", "sizes_of_the_largest_moments_within_atomic_spheres_μB": {"Ni": 1.19, "Ti": 0.63, "S": 0.12}}, "structure": {"cell": {"a": 13.262, "b": 3.547, "c": 6.919, "beta": 110.86}, "sites": [["Na", "4i", 0.1325, 0, 0.5566], ["Ni", "4i", 0.3184, 0, 0.0087], ["Ti", "2a", 0, 0, 0], ["S", "4i", 0.2005, 0, 0.1938], ["S", "4i", 0.4865, 0, 0.2388]], "relaxed_in": "r²SCAN", "starting_structure": "a calculated one from the Alexandria database"}, "ground_state": {"method": "r²SCAN", "program": "dft", "energy_above_hull_meV_per_atom": 30, "band_gap_eV": 0.0, "magnetic_order": "ferrimagnetic", "kind_of_order_is_decided_in_this_method": false}, "notes_on_the_results": {"notes": ["The valence top is in the majority spin, and the conduction bottom in the other.", "HSE06's state is the lower of two that were found with the d or f orbitals filled differently, by 14 meV per atom.", "HSE06's run for the gap ends with other moments than the ground state's: the net moment per formula unit goes from 1.65 to 2.00 μB.", "The structure was relaxed as a metal's, since r²SCAN leaves it no gap.", "The remaining notes are on the crystal's structure and ground state.", "The magnetic order is undecided, since the lowest states are too close to rank with confidence."]}, "run_times": {"this_property": ["HSE06 single point with band energies, 3 runs (9 atoms, 108 k-points, spin-polarised): from 86 s (bands at 12 k-points) to 2.0 min (bands at 7 k-points) on 16 vCPUs (Intel Xeon), summing to 5.4 min.", "PBEsol+U single point (9 atoms, 16 k-points, spin-polarised): 60 s on 4 vCPUs (Intel Xeon).", "PBEsol+U search for the lowest filling of the orbitals (9 atoms, 16 k-points, spin-polarised, light settings): 91 s on 4 vCPUs (Intel Xeon).", "PBEsol+U single point (9 atoms, 16 k-points, spin-polarised): 9 s on 4 vCPUs (Intel Xeon).", "Together these used 97 vCPU-minutes."]}}